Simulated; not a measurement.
{"formula": "ZnPbP14", "space_group": "Pnma", "property": "band gap", "method": {"name": "HSE06, without phonons or spin–orbit coupling, but for the values that name the coupling", "program": "dft", "known_error": "In our tests on 150 semiconductors to which it gave 1 to 4 eV, HSE06 missed the measured gap by 0.3 eV on average, and was up to about 1 eV too narrow in ionic ones."}, "notes": ["Whether the gap is direct is left open, since the calculated cell is nearly 3 copies of a smaller one, whose bands it folds together.", "The change that spin–orbit coupling makes to the gap is from HSE06 made self-consistent with it."], "caution": "The crystal's structure or ground state is in some doubt; see the notes after the results.", "structure": {"cell": {"a": 12.962, "b": 9.836, "c": 10.756}, "sites": [["Zn", "4c", 0.1738, 0.25, -0.0058], ["Pb", "4c", 0.32, 0.25, 0.5869], ["P", "4c", 0.0277, 0.25, 0.8465], ["P", "4c", 0.0932, 0.25, 0.3944], ["P", "4c", 0.3168, 0.25, 0.8489], ["P", "4c", 0.4504, 0.25, 0.2229], ["P", "8d", 0.024, 0.5779, 0.8515], ["P", "8d", 0.0575, 0.0832, 0.7144], ["P", "8d", 0.0864, 0.5778, 0.4097], ["P", "8d", 0.143, 0.055, 0.1248], ["P", "8d", 0.185, 0.079, 0.3208]], "relaxed_in": "r²SCAN", "starting_structure": "a calculated one from the Materials Project"}, "values": {"band_gap_eV": 1.92, "gap_type": null, "least_direct_gap_eV": null, "band_gap_with_spin_orbit_eV": 1.92}, "ground_state": {"method": "r²SCAN", "program": "dft", "energy_above_hull_meV_per_atom": 0, "band_gap_eV": 1.46, "band_gap_with_spin_orbit_eV": 1.46, "magnetic_order": "none"}, "notes_on_the_results": {"notes": ["The remaining notes are on the crystal's structure and ground state.", "Learned potentials relaxed some other structures of this formula and put them higher, and DFT didn't calculate them, so one may still be lower."]}, "run_times": {"this_property": ["HSE06 single point with band energies (64 atoms, 4 k-points, bands at 7 k-points): 99 s on 32 vCPUs (Intel Xeon).", "HSE06 single point (64 atoms, 4 k-points): 34 s on 32 vCPUs (Intel Xeon).", "HSE06+SOC single point (64 atoms, 4 k-points): 4.9 min on 32 vCPUs (Intel Xeon).", "Together these used 3.8 vCPU-hours."]}}